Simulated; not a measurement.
{"formula": "BaMg3Pt", "space_group": "Pm-3m", "property": "orbital make-up of the electronic states", "method": {"name": "r²SCAN, with Löwdin's projections of the states", "program": "our DFT code", "known_error": "In our tests on 61 crystals, our DFT code and VASP agreed within 0.05 eV on a centre and 1 point on a share nine times in ten, but another choice of orbitals often changes a share by 10 to 60% of itself, and typically moves a centre by 0.1 eV, or by 0.3 for an early metal's d and 0.7 for a metal's p."}, "notes": ["Our DFT code projects the states on free atoms' orbitals, made orthogonal by Löwdin's method, and our own script averages over energy, so counts and shares are approximate.", "A shell's centre is the mean energy of the middle 80% of its filled states, over all its element's atoms, and its marks are the means around their 10% and 90% points. Its count includes its share of the bonds, so a formally empty shell has one too.", "Energies are from the Fermi level, and states are counted down to −12 eV, or −17 for Ba 5p. A shell may have gaps between its marks, so its centre is a mean and needn't be a level. Weight in a distant band can pull a mark far out, and the centre too.", "Densities of states are of both spins, and are converged to about 5%, except beside narrow peaks and in dips. Those at the Fermi level are averaged over about 0.1 eV, so beside a steep edge they take in its tail.", "The empty d shell of Ba is projected on for the shares, and not for the counts.", "The d shell of Ba is wide enough to take in part of the neighbours' states, so its weight at the Fermi level can be too high.", "These states are calculated without spin–orbit coupling, which would split Ba 5p and Pt 5d.", "The remaining notes are on the crystal's structure and ground state.", "r²SCAN can give a metal moments that are too large, or that the real one lacks, and can choose the wrong order."], "caution": "Some of these results are doubtful; see the notes after them.", "structure": {"cell": {"a": 5.151}, "sites": [["Ba", "1a", 0, 0, 0], ["Mg", "3c", 0, 0.5, 0.5], ["Pt", "1b", 0.5, 0.5, 0.5]], "relaxed_in": "r²SCAN", "starting_structure": "a calculated one from the Alexandria database"}, "values": {"filled_shells": {"Ba 5p": {"electrons_per_atom": 6.0, "centre_eV": -14.21, "lower_mark_eV": -14.3, "upper_mark_eV": -14.1}, "Pt 5d": {"electrons_per_atom": 9.6, "centre_eV": -3.33, "lower_mark_eV": -3.7, "upper_mark_eV": -2.9}}, "states_at_the_fermi_level_per_eV_per_atom": 0.46, "mean_states_per_eV_per_atom_in_ranges_from_the_fermi_level": {"−1.5 to 0 eV": 0.42, "−0.3 to 0 eV": 0.6, "0 to 0.3 eV": 0.45, "0 to 1.5 eV": 0.4}, "shares_at_the_fermi_level_percent": {"Ba 5d": 54, "Pt 5d": 4, "the rest": 42}, "states_at_the_fermi_level_per_eV_per_atom_of_its_element": {"Ba 5d": 1.24, "Pt 5d": 0.1}}, "ground_state": {"method": "r²SCAN", "program": "our DFT code", "energy_above_hull_meV_per_atom": 33, "magnetic_order": "ferromagnetic"}, "notes_on_the_results": {"notes": ["Within 1.5 eV of the Fermi level the density of states, per eV and atom and averaged over about 0.1 eV, is highest (0.72) at −0.25 eV. It stays above half of that from −0.68 to +0.33 eV. Within 1.5 eV of the Fermi level it is lowest (0.24) at +0.45 eV.", "The rest of the states lies in shells that aren't named, such as most elements' outer s, or in no orbital, as between the atoms. At the Fermi level it is so large that the named shells are a poor description. Most metals' empty p shells aren't projected on, so their neighbours' counts and shares take in part of that weight."]}, "run_times": {"this_property": ["Our DFT code, r²SCAN single point with density of states, 2 runs (5 atoms, 7×7×7 k-mesh, 13×13×13 k-mesh for the density of states, spin-polarised): 39 to 45 s each on 4 vCPUs (AMD EPYC).", "Of these, the runs added for the analysis of the shells (methods run: r²SCAN) used 3.0 vCPU-minutes.", "Of these, the runs added for the analysis of the Fermi level (methods run: r²SCAN) used 2.6 vCPU-minutes.", "A calculation may also rest on runs that weren't added for it."]}}